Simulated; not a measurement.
{"molecule": "Zr(OtBu)4", "what": "How tetrakis(tert-butoxo)zirconium ionises, takes up an electron and breaks into ions, in the gas", "formula": "C16H36O4Zr", "ligands": {"OtBu": "tert-butoxo"}, "about": "Each species is calculated as one molecule in vacuum, in its lowest form found. Molecules are chosen to fill series, and some have never been made.", "series": ["The ions of M(OtBu)4, in the gas", "The ions of ZrX4, in the gas", "The ions of ZrCl₄₋ₙ(OtBu)ₙ, in the gas", "The ions of Zr(OtBu)ₙ, in the gas", "Ions by the loss of OtBu from M(OtBu)4, in the gas", "Ions by the loss of X from ZrX4, in the gas", "Ions by the loss of OtBu from Zr(OtBu)ₙ, in the gas"], "method": {"program": "PySCF 2.15.1, with density fitting. Our own code converges most of its orbitals, by direct minimisation, moves the atoms, and does some of its sums in a faster order.", "structures": "Relaxed in ωB97X-D3(BJ) and def2-TZVP (def2-SVP on C and H past 12 atoms), with core potentials beyond Kr, and with diffuse s and p functions for an anion. Differences of its forces gave the harmonic vibrations. Hirshfeld's charges and spins rest on spherical, spin-restricted Hartree–Fock atoms in their ground configurations, with fractional fillings.", "search": "A neutral's shapes, conformers and spins were searched with the learned potential OrbMol-v2, and then with DFT. Each ion was relaxed in its likely spins, first in def2-SVP, from the neutral's structure, from forms that the potential proposed and, with up to 8 atoms, from stretched and bent ones. It's the lowest form that any start reached, even if its bonds changed. Other isomers weren't searched for, and may lie lower.", "energies": "Differences of single points on those structures, with all electrons and scalar relativity (X2C), in x2c-TZVPPall with diffuse s, p and d functions (on H, x2c-TZVPall with a diffuse s). Each electronic state is the lowest found in ωB97X-D3(BJ), and the other methods start from it. Open shells are unrestricted, and so is a singlet where that was found to lower it. The main method is ωB97M-V, whose VV10 term is added after convergence, and B2GP-PLYP is a double hybrid. Each species has the spin that is lowest in ωB97M-V, unless all three other functionals put another lower. PBE0, and r²SCAN more so, tend to spread a hole or an extra electron too widely, which makes such ions too stable. An anion counts only if it holds its electron, in ωB97M-V and at its own structure, since the energy of one that doesn't depends on the basis.", "shared_terms": "Every method's value includes the same spin–orbit shift, from two-component X2C with Boettger's screening, in a split-valence basis, with 30% exact and 70% non-collinear Slater exchange, whose spin part is scaled where a transition metal's spin would otherwise change. In tests that scaling itself lowered a state by up to 0.14 eV (2% of an ionisation energy), and which states had it isn't recorded. The shift can also miss much of a degenerate level's lowering, which matters most in small radicals of heavy metals. Adiabatic values and thresholds are for 0 K, with the same unscaled zero-point energies. Vertical ones have none. An affinity is positive where the anion lies below the neutral.", "neutrals_whose_search_was_refined_in_PBE0-D3(BJ)_in_dft": ["Zr(OtBu)4", "Zr(OtBu)3", "OtBu"]}, "checks_against_measurements": ["On 24 measured vertical ionisation energies of transition metals' compounds (d⁰ and d¹⁰ halides and oxides, metallocenes and two carbonyls), ωB97M-V is off by a mean of 0.22 eV (2.3%), which passes the limit of 5% that was set beforehand, as do its trends. It had no case like this one, so this counts as unchecked.", "On 23 measured adiabatic ionisation energies of transition metals' compounds (small oxides, carbonyls, Cp compounds and three monofluorides), ωB97M-V is off by a mean of 0.22 eV (2.9%), which passes the limit of 5% that was set beforehand, as do its trends. It had no case like this one, so this counts as unchecked.", "On 36 measured adiabatic electron affinities of transition metals' compounds (mostly oxides and carbonyls, with only two halides), ωB97M-V is off by a mean of 0.20 eV (9.8%), which passes the limit of 12% that was set beforehand, as do its trends. It had no case like this one, so this counts as unchecked.", "On 14 measured vertical detachment energies (two thirds of them of metal halides' closed-shell anions), ωB97M-V is off by a mean of 0.13 eV (2.7%), but that is too few to judge. It gave no value for 1 more. Its mean signed error is -2.0%, and its largest is 0.22 eV. Its differences between related molecules are 17% off, and 5 of the 5 that are clearly not zero have the right sign. The other methods' mean errors are PBE0-D3(BJ) 11.1% on 14, r²SCAN-D4 15.0% on 14, B2GP-PLYP-D3(BJ) 5.4% on 14, CCSD(T) 1.2% on 14.", "On 16 measured thresholds of dissociative ionisation (of halomethanes, three hydrides and three carbonyls), ωB97M-V is off by a mean of 0.25 eV (2.1%), which passes the limit of 3% that was set beforehand, as do its trends. It had no case like this one, so this counts as unchecked.", "Vertical affinities and the other thresholds have no check of their own."], "check_of_the_search": "120 of these molecules, of up to 25 atoms, were drawn at random and calculated again from other starts, with twice the search. Of 63 main-group ones, 59 kept their ionisation energies and adiabatic affinity within 0.05 eV (about 0.5% of an ionisation energy), and in 1 a value changed by over 0.2 eV or only one search found the ion. Of 57 with a transition metal, 54 kept their ionisation energies and adiabatic affinity within 0.05 eV (about 0.5% of an ionisation energy), and in none a value changed by over 0.2 eV or only one search found the ion.", "check_in_a_second_code": "Psi4 1.11 repeated ωB97M-V's single points for 56 small molecules drawn at random, from its own first guess and with no search for the electronic state. Of 99 adiabatic ionisation energies and affinities, 88 agree within 0.02 eV (about 0.2% of an ionisation energy, or 1% of an affinity), and 9 differ by over 0.1 eV. In 8 of those Psi4's total energies are the higher, as they would be if it stopped in a higher state. The median difference is 0.3 meV. ", "ionisation": {"vertical_ionisation_energy": {"eV": {"ωB97M-V": 9.26, "PBE0-D3(BJ)": 8.59, "r²SCAN-D4": 8.09, "B2GP-PLYP-D3(BJ)": 9.03}, "agreement": "They agree on its sign, and span 1.17 eV (13% of ωB97M-V's).", "of_which_eV": {"spin–orbit": 0.0}}, "adiabatic_ionisation_energy": {"eV": {"ωB97M-V": 8.5, "PBE0-D3(BJ)": 8.31, "r²SCAN-D4": 8.14, "B2GP-PLYP-D3(BJ)": 8.54}, "agreement": "They agree on its sign, and span 0.40 eV (5% of ωB97M-V's).", "of_which_eV": {"zero-point": 0.01, "spin–orbit": 0.0}}, "the_ion's_relaxation_from_the_neutral's_structure_in_ωB97M-V_eV": -0.77, "the_orbital_that_is_emptied_in_ωB97M-V": {"percent_on": {"O 2p": 73, "C 2p": 20}, "rms_radius_Å": 2.5, "without_that_electron_it_is_a": "doublet"}}, "attachment": {"adiabatic_electron_affinity": {"eV": {"ωB97M-V": -0.41, "PBE0-D3(BJ)": -0.49, "r²SCAN-D4": -0.32, "B2GP-PLYP-D3(BJ)": -0.56}, "agreement": "They agree on its sign, and span 0.24 eV (59% of ωB97M-V's).", "of_which_eV": {"zero-point": 0.06, "spin–orbit": 0.0}}, "anion's_vertical_detachment_energy": {"eV": {"ωB97M-V": 1.27, "PBE0-D3(BJ)": 1.26, "r²SCAN-D4": 1.29, "B2GP-PLYP-D3(BJ)": 1.16}, "agreement": "They agree on its sign, and span 0.13 eV (10% of ωB97M-V's).", "of_which_eV": {"spin–orbit": 0.0}}, "the_extra_electron's_orbital_in_the_relaxed_anion_in_ωB97M-V": {"percent_on": {"Zr 4d": 64, "Zr 5s": 28, "O 2p": 5}, "rms_radius_Å": 1.8, "without_that_electron_it_is_a": "singlet"}, "notes": ["At the neutral's structure, Zr(OtBu)4⁻ isn't bound in these calculations, so no vertical affinity is given.", "In ωB97M-V the anion lies above the neutral and a free electron, so it's at best metastable."]}, "breaking": {"a_threshold_is": "The least energy that an electron has to bring, for two parts at rest in their lowest forms. An ion can appear later than that, since no barrier or rate of breaking is calculated, and attachment happens only at the molecule's resonances, which aren't calculated either. A negative threshold means that the step gives out energy. To break a bond into neutrals or an ion pair, an electron usually has to excite the molecule first, which can take several eV more than the energy given. Only the breaks that are listed were calculated, and another, such as one within a ligand or the loss of H2 or HX, may need less.", "breaks": [{"parts": [{"species": "Zr(OtBu)3", "name": "tris(tert-butoxo)zirconium", "spins": {"Zr(OtBu)3": "doublet", "Zr(OtBu)3⁺": "singlet", "Zr(OtBu)3⁻": "singlet"}, "in_ωB97M-V_eV": {"adiabatic ionisation energy": 5.55, "adiabatic electron affinity": 0.33}}, {"species": "OtBu", "name": "tert-butoxyl radical", "spins": {"OtBu": "doublet", "OtBu⁺": "singlet", "OtBu⁻": "singlet"}, "in_ωB97M-V_eV": {"adiabatic ionisation energy, to OtBu⁺ (rearranged)": 5.83, "adiabatic electron affinity": 1.78}, "notes": ["OtBu⁺ has 1 stretched or broken C–C bond (2.40 Å) and 1 new C–O contact at a bonding distance (1.47 Å).", "In the search's def2-SVP, the lowest form with the neutral's bonds is a triplet 3.6 eV higher, which may not be a minimum."]}], "thresholds": [{"bond dissociation energy at 0 K": "Zr(OtBu)4 → Zr(OtBu)3 + OtBu", "eV": {"ωB97M-V": 5.04, "PBE0-D3(BJ)": 4.87, "r²SCAN-D4": 4.79, "B2GP-PLYP-D3(BJ)": 5.16}, "agreement": "They agree on its sign, and span 0.37 eV (7% of ωB97M-V's).", "of_which_eV": {"zero-point": -0.07, "spin–orbit": 0.0}}, {"dissociative ionisation": "e⁻ + Zr(OtBu)4 → Zr(OtBu)3⁺ + OtBu + 2 e⁻", "eV": {"ωB97M-V": 10.59, "PBE0-D3(BJ)": 10.38, "r²SCAN-D4": 10.3, "B2GP-PLYP-D3(BJ)": 10.63}, "agreement": "They agree on its sign, and span 0.33 eV (3% of ωB97M-V's).", "of_which_eV": {"zero-point": -0.02, "spin–orbit": 0.0}, "dissociation_energy_of_Zr(OtBu)4⁺_into_these_in_ωB97M-V_eV": 2.09}, {"dissociative ionisation": "e⁻ + Zr(OtBu)4 → Zr(OtBu)3 + OtBu⁺ (rearranged) + 2 e⁻", "eV": {"ωB97M-V": 10.87, "PBE0-D3(BJ)": 10.78, "r²SCAN-D4": 10.72, "B2GP-PLYP-D3(BJ)": 10.97}, "agreement": "They agree on its sign, and span 0.25 eV (2% of ωB97M-V's).", "of_which_eV": {"zero-point": -0.02, "spin–orbit": 0.0}, "dissociation_energy_of_Zr(OtBu)4⁺_into_these_in_ωB97M-V_eV": 2.36}, {"dissociative attachment": "e⁻ + Zr(OtBu)4 → Zr(OtBu)3⁻ + OtBu", "eV": {"ωB97M-V": 4.72, "PBE0-D3(BJ)": 4.64, "r²SCAN-D4": 4.56, "B2GP-PLYP-D3(BJ)": 4.83}, "agreement": "They agree on its sign, and span 0.27 eV (6% of ωB97M-V's).", "of_which_eV": {"zero-point": -0.13, "spin–orbit": 0.0}, "dissociation_energy_of_Zr(OtBu)4⁻_into_these_in_ωB97M-V_eV": 4.31}, {"dissociative attachment": "e⁻ + Zr(OtBu)4 → Zr(OtBu)3 + OtBu⁻", "eV": {"ωB97M-V": 3.27, "PBE0-D3(BJ)": 3.21, "r²SCAN-D4": 3.08, "B2GP-PLYP-D3(BJ)": 3.33}, "agreement": "They agree on its sign, and span 0.25 eV (8% of ωB97M-V's).", "of_which_eV": {"zero-point": -0.12, "spin–orbit": 0.0}, "dissociation_energy_of_Zr(OtBu)4⁻_into_these_in_ωB97M-V_eV": 2.86}, {"ion pair": "e⁻ + Zr(OtBu)4 → Zr(OtBu)3⁺ + OtBu⁻ + e⁻", "eV": {"ωB97M-V": 8.81, "PBE0-D3(BJ)": 8.72, "r²SCAN-D4": 8.59, "B2GP-PLYP-D3(BJ)": 8.8}, "agreement": "They agree on its sign, and span 0.22 eV (2% of ωB97M-V's).", "of_which_eV": {"zero-point": -0.07, "spin–orbit": 0.0}}]}], "notes": ["In ωB97M-V the lowest dissociative ionisation here is e⁻ + Zr(OtBu)4 → Zr(OtBu)3⁺ + OtBu + 2 e⁻, at 10.59 eV. It's the lowest in the other methods too.", "In ωB97M-V the lowest dissociative attachment here is e⁻ + Zr(OtBu)4 → Zr(OtBu)3 + OtBu⁻, at 3.27 eV. It's the lowest in the other methods too."]}, "structures": [{"species": "Zr(OtBu)4", "spin": "singlet", "in_ωB97X-D3(BJ)": {"parts": [{"part": "Zr", "count": 1, "Hirshfeld_charge_e": 0.8}, {"part": "OtBu", "count": 4, "distances_Å": {"Zr–O": 1.93}, "Hirshfeld_charge_e": -0.2}], "angles_degrees": {"O–Zr–O": [109, 110]}, "zero_point_energy_eV": 13.703, "atoms_Å": "Zr 0.000 0.000 0.000; C -2.617 0.751 3.029; C -1.804 -0.519 2.762; C -2.730 -1.709 2.493; C -0.863 -0.818 3.933; O -1.019 -0.304 1.610; H -3.257 0.636 3.918; H -3.258 0.979 2.163; H -1.941 1.605 3.193; H -3.364 -1.928 3.367; H -2.135 -2.605 2.258; H -3.383 -1.493 1.632; H -0.264 -1.716 3.717; H -1.427 -0.988 4.864; H -0.174 0.027 4.089; C -1.170 2.558 -2.970; C -1.034 2.816 -1.466; C 0.025 3.888 -1.194; C -2.381 3.218 -0.859; O -0.615 1.618 -0.851; H -1.505 3.463 -3.501; H -0.201 2.245 -3.389; H -1.901 1.754 -3.150; H 0.134 4.045 -0.109; H -0.248 4.848 -1.661; H 1.000 3.568 -1.595; H -3.127 2.428 -1.039; H -2.280 3.356 0.229; H -2.753 4.157 -1.299; C -1.289 -3.610 -1.465; C -0.396 -2.551 -2.118; C -1.049 -1.998 -3.388; C 0.990 -3.126 -2.426; O -0.237 -1.487 -1.206; H -2.269 -3.175 -1.212; H -1.449 -4.468 -2.138; H -0.824 -3.976 -0.536; H -2.030 -1.559 -3.148; H -0.416 -1.211 -3.827; H -1.195 -2.791 -4.139; H 0.925 -3.966 -3.136; H 1.634 -2.347 -2.864; H 1.465 -3.486 -1.500; C 3.481 0.152 2.193; C 3.243 0.373 0.696; C 4.034 -0.642 -0.134; C 3.610 1.805 0.294; O 1.871 0.181 0.436; H 4.542 0.292 2.453; H 2.879 0.864 2.780; H 3.181 -0.869 2.476; H 3.830 -0.495 -1.207; H 5.117 -0.539 0.034; H 3.733 -1.667 0.135; H 3.403 1.962 -0.776; H 4.677 2.011 0.479; H 3.009 2.526 0.870"}}, {"species": "Zr(OtBu)4⁺", "spin": "doublet", "⟨S²⟩_in_ωB97M-V": 0.76, "starts_relaxed": {"by the learned potential": 38, "by DFT": 3}, "in_ωB97X-D3(BJ)": {"parts": [{"part": "Zr", "count": 1, "Hirshfeld_charge_e": 0.84, "Hirshfeld_spin": 0.01}, {"part": "OtBu", "count": 2, "distances_Å": {"Zr–O": 1.885}, "Hirshfeld_charge_e": -0.09, "Hirshfeld_spin": 0.0}, {"part": "OtBu", "count": 1, "distances_Å": {"Zr–O": 2.206}, "Hirshfeld_charge_e": 0.41, "Hirshfeld_spin": 0.96}, {"part": "OtBu", "count": 1, "distances_Å": {"Zr–O": 1.897}, "Hirshfeld_charge_e": -0.09, "Hirshfeld_spin": 0.01}], "angles_degrees": {"O–Zr–O": [105, 109, 112, 113]}, "zero_point_energy_eV": 13.715, "atoms_Å": "Zr 0.000 0.000 0.000; C -1.970 1.330 3.115; C -1.259 -0.021 3.057; C -2.231 -1.173 3.304; C -0.076 -0.072 4.022; O -0.739 -0.179 1.725; H -2.390 1.504 4.117; H -2.794 1.363 2.385; H -1.265 2.147 2.892; H -2.661 -1.103 4.314; H -1.713 -2.141 3.216; H -3.056 -1.146 2.575; H 0.454 -1.032 3.931; H -0.421 0.035 5.061; H 0.632 0.743 3.809; C -2.546 2.999 -0.737; C -1.256 2.671 -1.484; C -1.502 2.513 -2.983; C -0.169 3.709 -1.206; O -0.777 1.407 -0.995; H -2.958 3.960 -1.078; H -3.303 2.218 -0.912; H -2.357 3.070 0.345; H -0.565 2.256 -3.503; H -1.884 3.452 -3.412; H -2.245 1.723 -3.171; H 0.024 3.784 -0.124; H 0.767 3.433 -1.715; H -0.480 4.701 -1.567; C -0.860 -3.149 -3.096; C 0.101 -2.225 -2.347; C 0.621 -1.046 -3.170; C 1.340 -3.087 -1.807; O -0.439 -1.829 -1.151; H -1.736 -2.572 -3.430; H -0.361 -3.572 -3.980; H -1.201 -3.968 -2.447; H -0.217 -0.393 -3.455; H 1.361 -0.457 -2.603; H 1.107 -1.408 -4.087; H 1.822 -3.463 -2.722; H 2.032 -2.446 -1.246; H 0.982 -3.920 -1.191; C 3.343 0.733 1.827; C 3.245 0.497 0.321; C 4.157 -0.646 -0.123; C 3.533 1.775 -0.464; O 1.894 0.103 0.030; H 4.366 1.025 2.110; H 2.659 1.540 2.135; H 3.078 -0.182 2.380; H 4.054 -0.826 -1.204; H 5.210 -0.401 0.081; H 3.910 -1.571 0.421; H 3.411 1.600 -1.545; H 4.563 2.118 -0.285; H 2.844 2.578 -0.159"}}, {"species": "Zr(OtBu)4⁻", "spin": "doublet", "⟨S²⟩_in_ωB97M-V": 0.75, "starts_relaxed": {"by the learned potential": 38, "by DFT": 3}, "in_ωB97X-D3(BJ)": {"parts": [{"part": "Zr", "count": 1, "Hirshfeld_charge_e": 0.57, "Hirshfeld_spin": 0.83}, {"part": "OtBu", "count": 4, "distances_Å": {"Zr–O": 2.033}, "Hirshfeld_charge_e": -0.39, "Hirshfeld_spin": 0.04}], "angles_degrees": {"O–Zr–O": [92, 157, 159]}, "zero_point_energy_eV": 13.644, "atoms_Å": "Zr 0.000 0.000 0.000; C -0.718 -0.959 4.238; C -1.169 -1.218 2.791; C -2.577 -0.639 2.569; C -1.184 -2.729 2.504; O -0.265 -0.602 1.924; H -1.389 -1.440 4.971; H -0.699 0.125 4.435; H 0.303 -1.349 4.385; H -3.319 -1.097 3.247; H -2.883 -0.818 1.527; H -2.562 0.449 2.743; H -1.461 -2.890 1.451; H -1.895 -3.265 3.157; H -0.176 -3.146 2.663; C 0.230 3.505 -1.164; C 0.208 2.385 -2.217; C -0.759 2.753 -3.355; C 1.626 2.177 -2.776; O -0.226 1.194 -1.630; H 0.559 4.467 -1.596; H -0.779 3.635 -0.739; H 0.913 3.224 -0.348; H -0.794 1.935 -4.093; H -0.454 3.681 -3.870; H -1.776 2.891 -2.951; H 2.291 1.867 -1.956; H 1.612 1.374 -3.531; H 2.023 3.095 -3.243; C -1.020 -1.981 -2.965; C -2.041 -1.771 -1.834; C -2.747 -3.099 -1.512; C -3.073 -0.715 -2.262; O -1.385 -1.324 -0.686; H -0.261 -2.715 -2.649; H -1.502 -2.345 -3.890; H -0.511 -1.028 -3.176; H -2.005 -3.849 -1.192; H -3.459 -2.950 -0.684; H -3.297 -3.495 -2.384; H -3.615 -1.016 -3.177; H -3.806 -0.563 -1.453; H -2.555 0.239 -2.442; C 4.105 1.449 0.680; C 2.898 0.739 1.315; C 2.487 1.455 2.612; C 3.254 -0.724 1.625; O 1.831 0.783 0.417; H 4.980 1.457 1.354; H 4.387 0.942 -0.257; H 3.839 2.491 0.436; H 1.594 0.961 3.026; H 3.295 1.440 3.366; H 2.230 2.504 2.392; H 2.377 -1.226 2.064; H 4.102 -0.800 2.329; H 3.520 -1.248 0.693"}}], "run_times": ["ωB97X-D3(BJ) relaxations of a neutral species, with its vibrations, and its single points in four functionals and with spin–orbit coupling, and its ions at that structure, its Hartree–Fock orbitals and its dipole in small fields, in PySCF (57 atoms): 12,136 s on 60 vCPUs (AMD EPYC).", "search over the ions' shapes, conformers and spins, with the learned potential OrbMol-v2, 3 runs (14 to 57 atoms): 132 to 904 s each on 4 vCPUs (AMD EPYC, Intel Xeon).", "ωB97X-D3(BJ) relaxations of a cation, with its vibrations, and its single points in four functionals and with spin–orbit coupling, in PySCF (57 atoms): 12,399 s on 60 vCPUs (Intel Xeon).", "ωB97X-D3(BJ) relaxations of an anion, with its vibrations, and its single points in four functionals and with spin–orbit coupling, in PySCF (57 atoms): 14,130 s on 60 vCPUs (Intel Xeon).", "ωB97X-D3(BJ) relaxations of a neutral species, with its vibrations, and its single points in four functionals and with spin–orbit coupling, and its ions at that structure, its Hartree–Fock orbitals and its dipole in small fields, in PySCF (43 atoms): 4,452 s on 32 vCPUs (AMD EPYC).", "ωB97X-D3(BJ) relaxations of a cation, with its vibrations, and its single points in four functionals and with spin–orbit coupling, in PySCF (43 atoms): 4,300 s on 32 vCPUs (AMD EPYC).", "ωB97X-D3(BJ) relaxations of an anion, with its vibrations, and its single points in four functionals and with spin–orbit coupling, in PySCF (43 atoms): 4,458 s on 32 vCPUs (AMD EPYC).", "ωB97X-D3(BJ) relaxations of a neutral species, with its vibrations, and its single points in four functionals and with spin–orbit coupling, and its ions at that structure, its Hartree–Fock orbitals and its dipole in small fields, in PySCF (14 atoms): 989 s on 4 vCPUs (AMD EPYC).", "ωB97X-D3(BJ) relaxations of a cation, with its vibrations, and its single points in four functionals and with spin–orbit coupling, in PySCF (14 atoms): 421 s on 4 vCPUs (AMD EPYC).", "ωB97X-D3(BJ) relaxations of an anion, with its vibrations, and its single points in four functionals and with spin–orbit coupling, in PySCF (14 atoms): 438 s on 4 vCPUs (AMD EPYC)."]}